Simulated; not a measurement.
{"formula": "Mn2AuBr8", "space_group": "C2/m", "property": "plasma frequency and Fermi velocity", "method": {"name": "r²SCAN+U+rVV10 (U = 1.7 eV on Mn)", "program": "The DFT code and BoltzTraP2 26.3.1", "known_error": "In our tests on 28 metals, its plasma frequencies missed the measured ones by 13% in the median and were mostly too high, most of all in the magnets Fe and FeSn, at 1.7 and 2.6 times the measured."}, "notes": ["BoltzTraP2 interpolated the bands from 3598 irreducible k-points. The sums over the Fermi surface are at 300 K, without spin–orbit coupling. The plasma frequency is Drude's, unscreened. All electrons are taken to have one mean free path λ, which isn't calculated. Correlations that make electrons heavier are left out.", "These figures depend on the U, and this method can leave a real Mott insulator metallic.", "These are the figures of the magnetic order that is given, and can change much with that order.", "The remaining notes are on the crystal's structure and ground state.", "r²SCAN+U+rVV10 can choose the wrong magnetic order, or give one to a crystal that really has none."], "caution": "Some of these results are doubtful; see the notes after them.", "structure": {"cell": {"a": 11.549, "b": 7.099, "c": 10.576, "beta": 130.43}, "sites": [["Mn", "4i", 0.0848, 0, 0.3962], ["Au", "2a", 0, 0, 0], ["Br", "4i", 0.1792, 0, 0.6894], ["Br", "4i", 0.3428, 0, 0.4845], ["Br", "8j", -0.0249, 0.242, 0.1462]], "relaxed_in": "r²SCAN+U+rVV10 (U = 1.7 eV on Mn)", "starting_structure": "a calculated one from the Alexandria database"}, "values": {"plasma_frequency_eV": 0.69, "rms_fermi_velocity_1e5_m_per_s": 1.72, "resistivity_times_mean_free_path_1e-16_ohm_m2": 213, "lowest_plasma_frequency_eV": 0.26, "highest_plasma_frequency_eV": 1.12, "resistivity_times_mean_free_path_along_best_axis_1e-16_ohm_m2": 88.3, "resistivity_times_mean_free_path_along_worst_axis_1e-16_ohm_m2": 733, "spin_polarisation_of_current_percent": 100}, "ground_state": {"method": "r²SCAN+U+rVV10", "program": "dft", "energy_above_hull_meV_per_atom": 93, "magnetic_order": "ferromagnetic", "kind_of_order_is_decided_in_this_method": false}, "notes_on_the_results": {"notes": ["The plasma frequency is 1.12 eV along a, 0.32 normal to the ab plane and 0.26 along b, with a root mean square of 0.69.", "The resistivity times λ is 88.3 × 10⁻¹⁶ Ω m² along a, 706 normal to the ab plane and 733 along b, with a harmonic mean of 213.", "The mean plasma frequency is 0.69 eV for the majority spin and 0.00 eV for the minority spin, which add in squares. In these sums the two spins have 0.18 and 0.00 states per eV and atom. With one relaxation time, the current's spin polarisation is 100%, in favour of the majority spin.", "Its free electrons move almost only along one direction. Such a metal often opens a gap by a Peierls distortion, which needs a larger cell or less symmetry than the relaxation allows.", "In this method it has few carriers, whose number rests on a slight overlap of the bands, so these figures are only rough.", "The remaining notes are on the crystal's structure and ground state.", "The crystal's relaxation moved far from the starting structure.", "The magnetic order is undecided, since the lowest states are too close to rank with confidence.", "The crystal comes out as a metal with its U, which suits insulators: a U favours moments, and an order of charges or orbitals that would open a gap can be missed."]}, "run_times": {"this_property": ["r²SCAN+U+rVV10 single point with band energies, 16 runs (11 atoms, 324 k-points, spin-polarised): from 33 s (bands at 69 k-points) to 2.3 min (bands at 600 k-points) on 16 vCPUs (Intel Xeon), summing to 21 min.", "BoltzTraP2, band interpolation and Boltzmann transport, 4 runs (11 atoms, 2 bands): from 2 s (69 irreducible k-points) to 8 s (1,340 irreducible k-points) on 4 vCPUs (AMD EPYC), summing to 15 s.", "BoltzTraP2, band interpolation and Boltzmann transport (11 atoms, 2 bands, 3,598 irreducible k-points): 34 s on 32 vCPUs (AMD EPYC).", "Together these used 5.9 vCPU-hours."]}}